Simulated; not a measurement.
{"series": "On surfaces of GaF₃, a metal atom takes 3 OCH₃ in exchange for the surface's halide", "what_changes": "the face or the site", "about": "These values are gathered from the members' own records, and the series may have further members that aren't given here. A pair of members is compared in the methods that have both. The methods disagree on it if two put it in opposite orders, each by more than any stated margin, and it's otherwise too close to tell if one is within that margin. Signs are counted likewise. A percentage is null where the mean size is within the margin. Agreement between methods doesn't show that they're right.", "quantities": [{"quantity": "the energy to take up the last ligand from its acid, in eV", "methods_and_checks": ["A model of a step in thermal atomic layer etching. Materials and reagents are varied systematically, so this pair needn't be a known or workable etch. Each value is the energy of its equation's right side less the left, so a large positive one is a very unfavourable step. What isn't in square brackets is a gas. Each gas is the one written molecule, though some would condense or form dimers, as those of Al and Ga do strongly. Plane-wave PAW DFT, with no zero-point terms. Learned potentials proposed the structures, r²SCAN+rVV10 converged them, and any other method is a single point on those. RPBE has no dispersion term, so can put a state that dispersion binds, as it does a large adsorbed molecule, far too high. This sort missed our check against the temperatures at which chlorosilanes and TiCl₄ begin to etch fluoride powders, which tests only an order. Over 17 cases, the energy of an atom's whole removal from one flat face in r²SCAN+rVV10 put 28 of 38 like pairs (74%) in the measured order, where the mark was 75% and chance gives 50%. Those cases rest on seven slabs, and no other ligand or sort of surface was tested. With two or more ligands on the atom, one search alone can miss a far lower form. "], "members": [{"member": "GaF₃(01-12) at its fivefold site", "note": "[Ga with 2 OCH₃] + CH₃OH → [Ga with 3 OCH₃] + HF. By a learned potential, the surface with 3 OCH₃ on its Ga atom and 3 F fewer is metastable by about 0.4 eV.", "r²SCAN+rVV10": 0.56, "HSE06-D3(BJ)": 0.65, "rev-vdW-DF2": 0.53, "RPBE": 1.07, "ωB97M-V": 0.5}, {"member": "GaF₃(01-12) at its sixfold site", "note": "[Ga with 2 OCH₃] + CH₃OH → [Ga with 3 OCH₃] + HF. By a learned potential, the surface with 3 OCH₃ on its Ga atom and 3 F fewer is metastable by about 0.5 eV.", "r²SCAN+rVV10": 0.36, "HSE06-D3(BJ)": 0.42, "rev-vdW-DF2": 0.34, "RPBE": 0.83, "ωB97M-V": 0.32}, {"member": "GaF₃(01-12) with one added GaF₃ unit", "note": "[Ga with 2 OCH₃] + CH₃OH → [Ga with 3 OCH₃] + HF.", "r²SCAN+rVV10": -0.11, "HSE06-D3(BJ)": -0.13, "rev-vdW-DF2": -0.15, "RPBE": 0.21, "ωB97M-V": -0.15}], "agreement": {"margin": 0.03, "all methods but RPBE": {"on_each_member's_sign": {"agree": 3, "disagree": 0}, "on_each_pair's_order": {"agree": 3, "disagree": 0}}, "all methods": {"on_each_member's_sign": {"agree": 2, "disagree": 1}, "on_each_pair's_order": {"agree": 3, "disagree": 0}}, "HSE06-D3(BJ) against r²SCAN+rVV10": {"on_each_member's_sign": {"agree": 3, "disagree": 0}, "on_each_pair's_order": {"agree": 3, "disagree": 0}, "mean_difference": 0.0433, "mean_absolute_difference_as_percent_of_the_mean_size": 16.5, "mean_absolute_difference_in_changes_between_members_as_percent_of_their_mean_size": 16.4}, "rev-vdW-DF2 against r²SCAN+rVV10": {"on_each_member's_sign": {"agree": 3, "disagree": 0}, "on_each_pair's_order": {"agree": 3, "disagree": 0}, "mean_difference": -0.03, "mean_absolute_difference_as_percent_of_the_mean_size": 8.7, "mean_absolute_difference_in_changes_between_members_as_percent_of_their_mean_size": 3.0}, "ωB97M-V against r²SCAN+rVV10": {"on_each_member's_sign": {"agree": 3, "disagree": 0}, "on_each_pair's_order": {"agree": 3, "disagree": 0}, "mean_difference": -0.0467, "mean_absolute_difference_as_percent_of_the_mean_size": 13.6, "mean_absolute_difference_in_changes_between_members_as_percent_of_their_mean_size": 3.0}, "RPBE against r²SCAN+rVV10": {"on_each_member's_sign": {"agree": 2, "disagree": 1}, "on_each_pair's_order": {"agree": 3, "disagree": 0}, "mean_difference": 0.433, "mean_absolute_difference_as_percent_of_the_mean_size": 126.2, "mean_absolute_difference_in_changes_between_members_as_percent_of_their_mean_size": 28.4}}}, {"quantity": "the energy for the atom to leave with its ligands, in eV", "methods_and_checks": ["A model of a step in thermal atomic layer etching. Materials and reagents are varied systematically, so this pair needn't be a known or workable etch. Each value is the energy of its equation's right side less the left, so a large positive one is a very unfavourable step. What isn't in square brackets is a gas. Each gas is the one written molecule, though some would condense or form dimers, as those of Al and Ga do strongly. Plane-wave PAW DFT, with no zero-point terms. Learned potentials proposed the structures, r²SCAN+rVV10 converged them, and any other method is a single point on those. RPBE has no dispersion term, so can put a state that dispersion binds, as it does a large adsorbed molecule, far too high. This sort missed our check against the temperatures at which chlorosilanes and TiCl₄ begin to etch fluoride powders, which tests only an order. Over 17 cases, the energy of an atom's whole removal from one flat face in r²SCAN+rVV10 put 28 of 38 like pairs (74%) in the measured order, where the mark was 75% and chance gives 50%. Those cases rest on seven slabs, and no other ligand or sort of surface was tested. With two or more ligands on the atom, one search alone can miss a far lower form. "], "members": [{"member": "GaF₃(01-12) at its fivefold site", "note": "[Ga with 3 OCH₃] → [vacancy] + Ga(OCH₃)₃. By a learned potential, the surface with 3 OCH₃ on its Ga atom and 3 F fewer is metastable by about 0.4 eV. In r²SCAN+rVV10 the vacancy can heal by 1.1 eV.", "r²SCAN+rVV10": 4.99, "HSE06-D3(BJ)": 4.34, "rev-vdW-DF2": 3.97, "RPBE": 1.39, "ωB97M-V": 4.93}, {"member": "GaF₃(01-12) at its sixfold site", "note": "[Ga with 3 OCH₃] → [vacancy] + Ga(OCH₃)₃. By a learned potential, the surface with 3 OCH₃ on its Ga atom and 3 F fewer is metastable by about 0.5 eV. In r²SCAN+rVV10 the vacancy can heal by 1.0 eV.", "r²SCAN+rVV10": 5.37, "HSE06-D3(BJ)": 4.74, "rev-vdW-DF2": 4.34, "RPBE": 1.77, "ωB97M-V": 5.23}, {"member": "GaF₃(01-12) with one added GaF₃ unit", "note": "[Ga with 3 OCH₃] → [vacancy] + Ga(OCH₃)₃.", "r²SCAN+rVV10": 4.5, "HSE06-D3(BJ)": 4.03, "rev-vdW-DF2": 3.68, "RPBE": 1.66, "ωB97M-V": 4.43}], "agreement": {"margin": 0.03, "all methods but RPBE": {"on_each_member's_sign": {"agree": 3, "disagree": 0}, "on_each_pair's_order": {"agree": 3, "disagree": 0}}, "all methods": {"on_each_member's_sign": {"agree": 3, "disagree": 0}, "on_each_pair's_order": {"agree": 2, "disagree": 1}}, "HSE06-D3(BJ) against r²SCAN+rVV10": {"on_each_member's_sign": {"agree": 3, "disagree": 0}, "on_each_pair's_order": {"agree": 3, "disagree": 0}, "mean_difference": -0.583, "mean_absolute_difference_as_percent_of_the_mean_size": 11.8, "mean_absolute_difference_in_changes_between_members_as_percent_of_their_mean_size": 20.7}, "rev-vdW-DF2 against r²SCAN+rVV10": {"on_each_member's_sign": {"agree": 3, "disagree": 0}, "on_each_pair's_order": {"agree": 3, "disagree": 0}, "mean_difference": -0.957, "mean_absolute_difference_as_percent_of_the_mean_size": 19.3, "mean_absolute_difference_in_changes_between_members_as_percent_of_their_mean_size": 24.1}, "ωB97M-V against r²SCAN+rVV10": {"on_each_member's_sign": {"agree": 3, "disagree": 0}, "on_each_pair's_order": {"agree": 3, "disagree": 0}, "mean_difference": -0.09, "mean_absolute_difference_as_percent_of_the_mean_size": 1.8, "mean_absolute_difference_in_changes_between_members_as_percent_of_their_mean_size": 9.2}, "RPBE against r²SCAN+rVV10": {"on_each_member's_sign": {"agree": 3, "disagree": 0}, "on_each_pair's_order": {"agree": 2, "disagree": 1}, "mean_difference": -3.35, "mean_absolute_difference_as_percent_of_the_mean_size": 67.6, "mean_absolute_difference_in_changes_between_members_as_percent_of_their_mean_size": 87.4}}}, {"quantity": "the energy of the whole removal from this site, in eV", "methods_and_checks": ["A model of a step in thermal atomic layer etching. Materials and reagents are varied systematically, so this pair needn't be a known or workable etch. Each value is the energy of its equation's right side less the left, so a large positive one is a very unfavourable step. What isn't in square brackets is a gas. Each gas is the one written molecule, though some would condense or form dimers, as those of Al and Ga do strongly. Plane-wave PAW DFT, with no zero-point terms. Learned potentials proposed the structures, r²SCAN+rVV10 converged them, and any other method is a single point on those. RPBE has no dispersion term, so can put a state that dispersion binds, as it does a large adsorbed molecule, far too high. This sort missed our check against the temperatures at which chlorosilanes and TiCl₄ begin to etch fluoride powders, which tests only an order. Over 17 cases, the energy of an atom's whole removal from one flat face in r²SCAN+rVV10 put 28 of 38 like pairs (74%) in the measured order, where the mark was 75% and chance gives 50%. Those cases rest on seven slabs, and no other ligand or sort of surface was tested. With two or more ligands on the atom, one search alone can miss a far lower form. "], "members": [{"member": "GaF₃(01-12) at its fivefold site", "note": "[surface] + 3 CH₃OH → [vacancy] + Ga(OCH₃)₃ + 3 HF. In r²SCAN+rVV10 the vacancy can heal by 1.1 eV.", "r²SCAN+rVV10": 5.57, "HSE06-D3(BJ)": 5.01, "rev-vdW-DF2": 4.46, "RPBE": 3.26, "ωB97M-V": 5.34}, {"member": "GaF₃(01-12) at its sixfold site", "note": "[surface] + 3 CH₃OH → [vacancy] + Ga(OCH₃)₃ + 3 HF. In r²SCAN+rVV10 the vacancy can heal by 1.0 eV.", "r²SCAN+rVV10": 5.48, "HSE06-D3(BJ)": 4.88, "rev-vdW-DF2": 4.36, "RPBE": 3.04, "ωB97M-V": 5.18}, {"member": "GaF₃(01-12) with one added GaF₃ unit", "note": "[surface] + 3 CH₃OH → [vacancy] + Ga(OCH₃)₃ + 3 HF.", "r²SCAN+rVV10": 3.81, "HSE06-D3(BJ)": 3.26, "rev-vdW-DF2": 2.89, "RPBE": 1.93, "ωB97M-V": 3.59}], "agreement": {"margin": 0.03, "all methods but RPBE": {"on_each_member's_sign": {"agree": 3, "disagree": 0}, "on_each_pair's_order": {"agree": 3, "disagree": 0}}, "all methods": {"on_each_member's_sign": {"agree": 3, "disagree": 0}, "on_each_pair's_order": {"agree": 3, "disagree": 0}}, "HSE06-D3(BJ) against r²SCAN+rVV10": {"on_each_member's_sign": {"agree": 3, "disagree": 0}, "on_each_pair's_order": {"agree": 3, "disagree": 0}, "mean_difference": -0.57, "mean_absolute_difference_as_percent_of_the_mean_size": 11.5, "mean_absolute_difference_in_changes_between_members_as_percent_of_their_mean_size": 2.8}, "rev-vdW-DF2 against r²SCAN+rVV10": {"on_each_member's_sign": {"agree": 3, "disagree": 0}, "on_each_pair's_order": {"agree": 3, "disagree": 0}, "mean_difference": -1.05, "mean_absolute_difference_as_percent_of_the_mean_size": 21.2, "mean_absolute_difference_in_changes_between_members_as_percent_of_their_mean_size": 11.4}, "ωB97M-V against r²SCAN+rVV10": {"on_each_member's_sign": {"agree": 3, "disagree": 0}, "on_each_pair's_order": {"agree": 3, "disagree": 0}, "mean_difference": -0.25, "mean_absolute_difference_as_percent_of_the_mean_size": 5.0, "mean_absolute_difference_in_changes_between_members_as_percent_of_their_mean_size": 4.5}, "RPBE against r²SCAN+rVV10": {"on_each_member's_sign": {"agree": 3, "disagree": 0}, "on_each_pair's_order": {"agree": 3, "disagree": 0}, "mean_difference": -2.21, "mean_absolute_difference_as_percent_of_the_mean_size": 44.6, "mean_absolute_difference_in_changes_between_members_as_percent_of_their_mean_size": 31.8}}}, {"quantity": "the energy to take up the last ligand from another reagent, in eV", "methods_and_checks": ["A model of a step in thermal atomic layer etching. Materials and reagents are varied systematically, so this pair needn't be a known or workable etch. Each value is the energy of its equation's right side less the left, so a large positive one is a very unfavourable step. What isn't in square brackets is a gas. Each gas is the one written molecule, though some would condense or form dimers, as those of Al and Ga do strongly. Plane-wave PAW DFT, with no zero-point terms. Learned potentials proposed the structures, r²SCAN+rVV10 converged them, and any other method is a single point on those. RPBE has no dispersion term, so can put a state that dispersion binds, as it does a large adsorbed molecule, far too high. This sort missed our check against the temperatures at which chlorosilanes and TiCl₄ begin to etch fluoride powders, which tests only an order. Over 17 cases, the energy of an atom's whole removal from one flat face in r²SCAN+rVV10 put 28 of 38 like pairs (74%) in the measured order, where the mark was 75% and chance gives 50%. Those cases rest on seven slabs, and no other ligand or sort of surface was tested. With two or more ligands on the atom, one search alone can miss a far lower form. "], "members": [{"member": "GaF₃(01-12) at its fivefold site", "note": "[Ga with 2 OCH₃] + Si(CH₃)₃(OCH₃) → [Ga with 3 OCH₃] + SiF(CH₃)₃. By a learned potential, the surface with 3 OCH₃ on its Ga atom and 3 F fewer is metastable by about 0.4 eV.", "r²SCAN+rVV10": 0.01, "HSE06-D3(BJ)": 0.14, "rev-vdW-DF2": 0.03, "RPBE": 0.46, "ωB97M-V": -0.01}, {"member": "GaF₃(01-12) at its sixfold site", "note": "[Ga with 2 OCH₃] + Si(CH₃)₃(OCH₃) → [Ga with 3 OCH₃] + SiF(CH₃)₃. By a learned potential, the surface with 3 OCH₃ on its Ga atom and 3 F fewer is metastable by about 0.5 eV.", "r²SCAN+rVV10": -0.19, "HSE06-D3(BJ)": -0.09, "rev-vdW-DF2": -0.16, "RPBE": 0.21, "ωB97M-V": -0.2}, {"member": "GaF₃(01-12) with one added GaF₃ unit", "note": "[Ga with 2 OCH₃] + Si(CH₃)₃(OCH₃) → [Ga with 3 OCH₃] + SiF(CH₃)₃.", "r²SCAN+rVV10": -0.65, "HSE06-D3(BJ)": -0.64, "rev-vdW-DF2": -0.66, "RPBE": -0.4, "ωB97M-V": -0.67}], "agreement": {"margin": 0.03, "all methods but RPBE": {"on_each_member's_sign": {"agree": 2, "disagree": 0, "too_close_to_tell": 1}, "on_each_pair's_order": {"agree": 3, "disagree": 0}}, "all methods": {"on_each_member's_sign": {"agree": 1, "disagree": 1, "too_close_to_tell": 1}, "on_each_pair's_order": {"agree": 3, "disagree": 0}}, "HSE06-D3(BJ) against r²SCAN+rVV10": {"on_each_member's_sign": {"agree": 2, "disagree": 0, "too_close_to_tell": 1}, "on_each_pair's_order": {"agree": 3, "disagree": 0}, "mean_difference": 0.08, "mean_absolute_difference_as_percent_of_the_mean_size": 28.2, "mean_absolute_difference_in_changes_between_members_as_percent_of_their_mean_size": 18.2}, "rev-vdW-DF2 against r²SCAN+rVV10": {"on_each_member's_sign": {"agree": 2, "disagree": 0, "too_close_to_tell": 1}, "on_each_pair's_order": {"agree": 3, "disagree": 0}, "mean_difference": 0.0133, "mean_absolute_difference_as_percent_of_the_mean_size": 7.1, "mean_absolute_difference_in_changes_between_members_as_percent_of_their_mean_size": 6.1}, "ωB97M-V against r²SCAN+rVV10": {"on_each_member's_sign": {"agree": 2, "disagree": 0, "too_close_to_tell": 1}, "on_each_pair's_order": {"agree": 3, "disagree": 0}, "mean_difference": -0.0167, "mean_absolute_difference_as_percent_of_the_mean_size": 5.9, "mean_absolute_difference_in_changes_between_members_as_percent_of_their_mean_size": 1.5}, "RPBE against r²SCAN+rVV10": {"on_each_member's_sign": {"agree": 1, "disagree": 1, "too_close_to_tell": 1}, "on_each_pair's_order": {"agree": 3, "disagree": 0}, "mean_difference": 0.367, "mean_absolute_difference_as_percent_of_the_mean_size": 129.4, "mean_absolute_difference_in_changes_between_members_as_percent_of_their_mean_size": 30.3}}}, {"quantity": "the energy of the whole removal from this site by that reagent, in eV", "methods_and_checks": ["A model of a step in thermal atomic layer etching. Materials and reagents are varied systematically, so this pair needn't be a known or workable etch. Each value is the energy of its equation's right side less the left, so a large positive one is a very unfavourable step. What isn't in square brackets is a gas. Each gas is the one written molecule, though some would condense or form dimers, as those of Al and Ga do strongly. Plane-wave PAW DFT, with no zero-point terms. Learned potentials proposed the structures, r²SCAN+rVV10 converged them, and any other method is a single point on those. RPBE has no dispersion term, so can put a state that dispersion binds, as it does a large adsorbed molecule, far too high. This sort missed our check against the temperatures at which chlorosilanes and TiCl₄ begin to etch fluoride powders, which tests only an order. Over 17 cases, the energy of an atom's whole removal from one flat face in r²SCAN+rVV10 put 28 of 38 like pairs (74%) in the measured order, where the mark was 75% and chance gives 50%. Those cases rest on seven slabs, and no other ligand or sort of surface was tested. With two or more ligands on the atom, one search alone can miss a far lower form. "], "members": [{"member": "GaF₃(01-12) at its fivefold site", "note": "[surface] + 3 Si(CH₃)₃(OCH₃) → [vacancy] + Ga(OCH₃)₃ + 3 SiF(CH₃)₃. In r²SCAN+rVV10 the vacancy can heal by 1.1 eV.", "r²SCAN+rVV10": 3.93, "HSE06-D3(BJ)": 3.48, "rev-vdW-DF2": 2.96, "RPBE": 1.42, "ωB97M-V": 3.79}, {"member": "GaF₃(01-12) at its sixfold site", "note": "[surface] + 3 Si(CH₃)₃(OCH₃) → [vacancy] + Ga(OCH₃)₃ + 3 SiF(CH₃)₃. In r²SCAN+rVV10 the vacancy can heal by 1.0 eV.", "r²SCAN+rVV10": 3.84, "HSE06-D3(BJ)": 3.36, "rev-vdW-DF2": 2.85, "RPBE": 1.19, "ωB97M-V": 3.63}, {"member": "GaF₃(01-12) with one added GaF₃ unit", "note": "[surface] + 3 Si(CH₃)₃(OCH₃) → [vacancy] + Ga(OCH₃)₃ + 3 SiF(CH₃)₃.", "r²SCAN+rVV10": 2.17, "HSE06-D3(BJ)": 1.74, "rev-vdW-DF2": 1.38, "RPBE": 0.08, "ωB97M-V": 2.05}], "agreement": {"margin": 0.03, "all methods but RPBE": {"on_each_member's_sign": {"agree": 3, "disagree": 0}, "on_each_pair's_order": {"agree": 3, "disagree": 0}}, "all methods": {"on_each_member's_sign": {"agree": 3, "disagree": 0}, "on_each_pair's_order": {"agree": 3, "disagree": 0}}, "HSE06-D3(BJ) against r²SCAN+rVV10": {"on_each_member's_sign": {"agree": 3, "disagree": 0}, "on_each_pair's_order": {"agree": 3, "disagree": 0}, "mean_difference": -0.453, "mean_absolute_difference_as_percent_of_the_mean_size": 13.7, "mean_absolute_difference_in_changes_between_members_as_percent_of_their_mean_size": 2.8}, "rev-vdW-DF2 against r²SCAN+rVV10": {"on_each_member's_sign": {"agree": 3, "disagree": 0}, "on_each_pair's_order": {"agree": 3, "disagree": 0}, "mean_difference": -0.917, "mean_absolute_difference_as_percent_of_the_mean_size": 27.7, "mean_absolute_difference_in_changes_between_members_as_percent_of_their_mean_size": 11.4}, "ωB97M-V against r²SCAN+rVV10": {"on_each_member's_sign": {"agree": 3, "disagree": 0}, "on_each_pair's_order": {"agree": 3, "disagree": 0}, "mean_difference": -0.157, "mean_absolute_difference_as_percent_of_the_mean_size": 4.7, "mean_absolute_difference_in_changes_between_members_as_percent_of_their_mean_size": 5.1}, "RPBE against r²SCAN+rVV10": {"on_each_member's_sign": {"agree": 3, "disagree": 0}, "on_each_pair's_order": {"agree": 3, "disagree": 0}, "mean_difference": -2.42, "mean_absolute_difference_as_percent_of_the_mean_size": 72.9, "mean_absolute_difference_in_changes_between_members_as_percent_of_their_mean_size": 31.8}}}]}